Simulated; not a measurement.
{"formula": "La2Pt3CuSb4", "space_group": "P-4m2", "property": "pair of antisites", "of": {"defect": "two of Cu, La, Pt and Sb on each other's sites", "charge": 0}, "method": {"name": "r²SCAN supercell, relaxed in a fixed cell", "program": "dft", "known_error": "It wasn't checked against measurement; in our tests larger cells changed it by up to 0.52 eV, and may change it by more where the two atoms aren't neighbours or leave their sites."}, "notes": ["An element's sites are numbered in the order in which the structure lists them.", "The values leave out spin–orbit coupling."], "values": {"energy_to_exchange_two_nearby_atoms_eV": null}, "structure": {"cell": {"a": 4.673, "c": 10.437}, "sites": [["La", "2g", 0, 0.5, 0.2377], ["Pt", "1a", 0, 0, 0], ["Pt", "2g", 0, 0.5, 0.6242], ["Cu", "1b", 0.5, 0.5, 0], ["Sb", "1c", 0.5, 0.5, 0.5], ["Sb", "1d", 0, 0, 0.5], ["Sb", "2g", 0, 0.5, 0.8752]], "relaxed_in": "r²SCAN", "starting_structure": "a calculated one from the Alexandria database"}, "ground_state": {"method": "r²SCAN", "program": "dft", "energy_above_hull_meV_per_atom": 66, "magnetic_order": "none"}, "notes_on_the_results": {"notes": ["Its energy isn't settled. The crystal itself has a lower form, into which the defect lets it relax. With both atoms back on their own sites, the supercell of 50 atoms relaxes to 15 meV per atom under the crystal, or 0.75 eV in all. There Cu has moved furthest, by 0.37 Å, and to within 0.1 Å the space group is Pm. A pair that lies 4.13 eV above the cheapest fails a check. The crystal itself has a lower form, into which the defect lets it relax. With both atoms back on their own sites, the supercell of 50 atoms relaxes to 15 meV per atom under the crystal, or 0.74 eV in all. There Cu has moved furthest, by 0.38 Å, and to within 0.1 Å the space group is Pm. In a supercell of 50 atoms that repeats every 10.4 Å, the calculation gave 0.19 eV for the exchange of Cu–Pt1 (3.30 Å). The swap is set against the supercell relaxed without it, which lies 0.75 eV under the undistorted crystal. A lone swap's energy in this crystal may be very different, so nothing here counts as a value. A learned potential (PET-OMat) finds the crystal itself ready to distort, as DFT does, so DFT started from the undistorted crystal. Other minima weren't looked for, and one may be lower. La–Pt1 (3.41 Å), Pt1–Sb3 (2.68 Å), La–Pt2 (3.60 Å) and Pt2–Sb3 (2.62 Å) don't count, since on relaxing one of the two atoms goes back to its own site."]}, "run_times": {"this_property": ["The learned potential PET-OMat, relaxations of a supercell with an antisite pair, 2 runs (50 atoms): 33 s (3 defect positions) and 49 s (19 defect positions) on 16 vCPUs (AMD EPYC).", "r²SCAN relaxation in a fixed cell, 24 runs (50 atoms, 18 k-points): from 65 s (6 steps) to 10 min (22 steps) on 16 vCPUs, summing to 1.8 h.", "r²SCAN single point, 49 runs (50 atoms): from 61 s (18 k-points, spin-polarised) to 13 min (144 k-points) on 16 vCPUs, summing to 2.3 h.", "r²SCAN single point, 2 runs (10 atoms): 58 s (90 k-points) and 5.6 min (720 k-points) on 4 vCPUs (Intel Xeon).", "Together these used 66 vCPU-hours.", "Its runs, timed or not, include those on the perfect crystal."]}}